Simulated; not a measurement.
{"formula": "Zr2InC", "space_group": "P6_3/mmc", "property": "vacancy", "of": {"defect": "C vacancy", "charge": 0}, "method": {"name": "r²SCAN supercell, relaxed in a fixed cell", "program": "dft", "known_error": "In 25 pure metals the vacancy's energy was 0.3 eV from the measured one on average and up to 1.1 eV off; no alloy or metallic compound was checked, and of magnetic compounds only two oxides, whose O vacancies were 0.3 and 0.9 eV too high."}, "notes": ["It is in a supercell of 72 atoms that repeats every 10.1 Å.", "In the compound the chemical potential of C is at most its element's, and wherever it is lower, the vacancy costs less by as much."], "structure": {"cell": {"a": 3.363, "c": 15.029}, "sites": [["Zr", "4f", "1/3", "2/3", 0.5824], ["In", "2c", "1/3", "2/3", 0.25], ["C", "2a", 0, 0, 0]], "relaxed_in": "r²SCAN", "starting_structure": "a calculated one from the Materials Project"}, "values": {"formation_energy_with_its_atom_put_in_its_element_eV": 3.59, "the_same_with_no_atom_moved_eV": 3.71, "element_as": "graphite (space group P6_3/mmc)", "change_of_net_moment_muB": 0.0}, "ground_state": {"method": "r²SCAN", "program": "dft", "energy_above_hull_meV_per_atom": 0, "magnetic_order": "none"}, "notes_on_the_results": {"notes": ["Relaxing moves the nearest atoms: 6 Zr by 0.05 Å outwards.", "A learned potential (PET-OMat) gave DFT its first guess, and found no other low minimum by pushing the atoms around this vacancy."]}, "run_times": {"this_property": ["The learned potential PET-OMat, relaxations of a supercell with a vacancy (71 atoms, 1 defect position): 36 s on 16 vCPUs (AMD EPYC).", "r²SCAN relaxation in a fixed cell, 2 runs (18 k-points, 4 steps): 23 s (71 atoms) and 23 s (72 atoms) on 16 vCPUs (AMD EPYC).", "r²SCAN single point, 4 runs (71 atoms): from 15 s (18 k-points) to 63 s (18 k-points, spin-polarised) on 16 vCPUs (AMD EPYC), summing to 2.9 min.", "r²SCAN single point, 2 runs (8 atoms): 7 s (162 k-points) and 13 s (1,296 k-points) on 4 vCPUs (AMD EPYC).", "Together these used 70 vCPU-minutes.", "Its runs, timed or not, include those on the perfect crystal, but not any shared ones behind its element's energy."]}}